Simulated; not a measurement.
{"step": "a step that breaks N4–H286 and O242–H287 and forms N4–H287 and O242–H286, which the search gave in place of N–H + H on an anion → bare N + H₂, in a cell of charge +1", "site": "a dangling bond on N, backed by two Ga and one Al", "place": "1.1 Å into the Al₀.₂₅Ga₀.₇₅N from interface 2, the N face, (000-1), of Al₀.₂₅Ga₀.₇₅N under Al₂O₃", "stack": "Al₂O₃ on Al₀.₂₅Ga₀.₇₅N(0001)", "model": "The clean cell has 285 atoms and is 11.5 × 11.5 Å in the plane. It repeats 13 Å of Al₀.₂₅Ga₀.₇₅N and 11 Å of amorphous Al₂O₃, with no vacuum. The cell is a periodic stack of 13 Å of Al₀.₂₅Ga₀.₇₅N(0001), at GaN's r²SCAN lattice in the plane, and 11 Å of amorphous Al₂O₃, of about 3.2 g/cm³. The alloy's Al atoms lie at random, while its band edges are those of an ordered crystal. The channel's two faces have 12 N–Al, 10 Ga–O, 4 Al–O, 3 N–H and 1 Ga–H bonds. The film has just enough oxygen to close every shell. The learned potentials NEP89 and PET-MAD melted the film and cooled it over about 110 ps, with restraints that kept the faces' chosen bonds, the layers and a small dipole, and hindered its crystallising. It was chosen from several such quenches for a clean gap and a weak field in the channel, in r²SCAN, as Al₂O₃ on GaN(0001), whose elements were then changed. r²SCAN made and undid 24 defects in it, to let it settle, and relaxed its atoms and its period. A real interface has many local structures, and this is only one model. The disorder of so small a cell leaves a built-in field of about 0.6 V/nm in the film, in HSE06, which shifts its levels with depth. The Al₂O₃ has partly ordered, following the crystal, with its O in five planes, so it is no true glass, though its band edges are taken as the glass's.", "method": "Plane-wave PAW DFT in our DFT code, with waves that fade out about a cutoff of 510 eV and end at 561, the one k-point (¼, ¼, ¼) and 0.01 eV of Gaussian smearing. A model of springs sketched routes for this step, with its possible partners and the sides from which they meet. PET-MAD and another learned potential followed those, and proposed 3 routes. The meta-GGA r²SCAN took a single point at each one's top, and relaxed the ends of each, with all atoms free in a fixed lattice. It ran a climbing-image nudged elastic band of five inner images on 1 of them. The screened hybrid HSE06 then relaxed that route's ends and band again. The values in the double range-separated hybrid HISS are single points on HSE06's structures. A charge's periodic images are removed by this study's own solution of Komsa and Pasquarello's model for layered dielectrics. A band edge is the bulk's in the same functional, lined up by the potential in its layer. Every functional's start, top and end were solved with a search for lower electronic states. This is one step at one site of one model, and another mechanism can be lower. The energies have no vibrations, tunnelling or temperature.", "known_errors": "Against 10 measured activation energies of H₂'s reaction with dangling bonds and of the H's loss, with zero-point terms, HSE06 was 0.35 eV off on average (16% of their size). That missed our marks, but beat predicting no change between like cases. The others' mean misses were: HISS 0.36 eV (17%), r²SCAN 0.39 eV (18%). At the Si and Ge of a channel, its barriers counted from H₂ in the gas were on average 0.33 eV too low (21%), and its energies to free an H atom 0.48 eV too high (18%). Some of the measured barriers count from H₂ dissolved in the oxide, which could move that first error by 0.1 eV (6%) either way. Those are all in Si, SiGe, SiC or SiO₂, and no other material's, passivant's or step's energy was checked. This stack's HSE06 barrier for holes from Al₀.₂₅Ga₀.₇₅N into amorphous Al₂O₃, at its (0001) face, is 0.77 eV (77%) under the median of 2 laboratories' measurements. This stack's HSE06 barrier for electrons from Al₀.₂₅Ga₀.₇₅N into amorphous Al₂O₃, at its (0001) face, is 0.64 eV (30%) under one laboratory's measurement. In 162 cases drawn at random, a wider search from another seed found a top over 0.1 eV lower in r²SCAN for 11, by up to 1.05 eV (65% of its barrier). In 124 cases, VASP's r²SCAN barrier on the same structures differed by 0.01 eV on average (0.9%). A site alone was relaxed once from the clean stack's structure, with no search for lower forms. ", "notes": ["The path was begun for the named step, so a more direct one between these ends can be much lower.", "In HSE06 and r²SCAN the step between the relaxed ends differs from its name, as O242–H286 also forms and H286–H287 is parted at both ends.", "In HSE06 the path passes a well of at least 0.32 eV, so it is more than one step, and only one of its tops was climbed.", "In r²SCAN the path passes a well of at least 0.36 eV, so it is more than one step, and only one of its tops was climbed."], "conventions": "The reaction energy is the end's less the start's. Each is this route's own local minimum, with the reactants or the products side by side, and their lowest form can lie well under it. Atoms keep their numbers in the clean stack, but for added ones and the site's own H, which follow those, and z runs across the layers. Each near atom is given in one periodic image, so a bond may cross the cell's edge. An IAO charge is an atom's charge in our DFT code's intrinsic atomic orbitals. This thin cell's gap is wider than the bulk's, so it can hold a carrier on atoms that it would leave in a thick layer.", "bonds_in_HSE06": {"broken": ["N4–H286", "O242–H287"], "formed": ["N4–H287", "O242–H286"]}, "barrier_eV": {"HSE06": 0.79, "HISS": 0.92, "r²SCAN": 0.72}, "reverse_barrier_eV": {"HSE06": 0.79, "HISS": 0.92, "r²SCAN": 0.72}, "reaction_energy_eV": {"HSE06": 0.0, "HISS": 0.0, "r²SCAN": 0.0}, "eV over the neutral dangling bond alone, H₂ in the gas and a hole at the valence edge of Al₀.₂₅Ga₀.₇₅N": {"start": {"HSE06": -3.78, "HISS": -4.2, "r²SCAN": -3.01}, "top": {"HSE06": -2.99, "HISS": -3.28, "r²SCAN": -2.28}, "end": {"HSE06": -3.78, "HISS": -4.2, "r²SCAN": -3.01}}, "agreement_of_the_functionals": {"spread_of_the_barrier": "0.20 eV, or 25% of HSE06's barrier", "all_give_the_reaction_energy_one_sign": true}, "paths": {"HSE06": {"distance_along_it_angstrom": [0.0, 1.2, 2.15, 3.35, 4.58, 5.5, 6.75], "uncorrected_energy_eV": [0.0, 0.79, 0.44, 0.41, 0.52, 0.73, 0.0], "lengths_angstrom": {"N4–H286": [1.02, 1.02, 1.03, 1.03, 1.04, 1.25, 2.54], "N4–H287": [2.54, 1.36, 1.03, 1.03, 1.04, 1.02, 1.02], "O242–H286": [2.59, 2.67, 3.07, 2.79, 1.98, 1.33, 0.97], "O242–H287": [0.97, 1.23, 1.95, 2.85, 3.08, 2.71, 2.59], "H286–H287": [1.79, 1.59, 1.5, 1.5, 1.47, 1.55, 1.79]}}, "r²SCAN": {"distance_along_it_angstrom": [0.0, 1.16, 2.08, 3.29, 4.56, 5.43, 6.64], "uncorrected_energy_eV": [0.0, 0.73, 0.39, 0.33, 0.44, 0.7, 0.0], "lengths_angstrom": {"N4–H286": [1.02, 1.02, 1.03, 1.03, 1.04, 1.29, 2.52], "N4–H287": [2.52, 1.37, 1.03, 1.03, 1.04, 1.02, 1.02], "O242–H286": [2.59, 2.68, 3.08, 2.76, 1.96, 1.31, 0.97], "O242–H287": [0.97, 1.24, 1.94, 2.84, 3.16, 2.71, 2.59], "H286–H287": [1.78, 1.59, 1.5, 1.5, 1.48, 1.56, 1.78]}}}, "hydrogen's_vibrations_in_r²SCAN": {"moving_atoms_with_all_others_held": ["H286", "H287"], "harmonic_modes_per_cm": {"start": [611, 780, 945, 1026, 3347, 3569], "top": ["1078i", 625, 883, 1352, 1492, 3301], "end": [613, 781, 946, 1025, 3350, 3566]}, "zero_point_energy_to_add_eV": {"barrier": {"H": -0.163, "D": -0.115}, "reverse_barrier": {"H": -0.163, "D": -0.115}, "reaction_energy": {"H": 0.0, "D": 0.0}}}, "rates": {"about": "Estimates as (kT/h) exp(−barrier/kT), with any zero-point term above, and with no entropy or tunnelling. They are for atoms that already lie as at that end, so the supply of a reactant isn't in them. A barrier under 0.15 eV has none, nor has a path with no top between its ends, or an end that is held or that lies over a dip. The isotope ratio is from the harmonic partition functions of the modes above. An error of 0.1 eV is a factor of 18 at 125 °C, and of 6 at 400 °C.", "forward at 125 °C": {"log10_per_second": {"HSE06": 5.0, "HISS": 3.3, "r²SCAN": 5.9}, "spread_in_decades": 2.6, "rate_over_that_with_D_for_every_moving_H": 4.4}, "forward at 400 °C": {"log10_per_second": {"HSE06": 8.5, "HISS": 7.5, "r²SCAN": 9.0}, "spread_in_decades": 1.5, "rate_over_that_with_D_for_every_moving_H": 2.6}, "reverse at 125 °C": {"log10_per_second": {"HSE06": 5.0, "HISS": 3.3, "r²SCAN": 5.9}, "spread_in_decades": 2.6, "rate_over_that_with_D_for_every_moving_H": 4.4}, "reverse at 400 °C": {"log10_per_second": {"HSE06": 8.5, "HISS": 7.5, "r²SCAN": 9.0}, "spread_in_decades": 1.5, "rate_over_that_with_D_for_every_moving_H": 2.6}}, "electrons_in_HSE06": {"gap of Al₀.₂₅Ga₀.₇₅N, eV": 3.71, "start": {"iao_charges": {"H286": 0.27, "H287": 0.4, "N4": -0.87, "O242": -0.72}}, "top": {"iao_charges": {"H286": 0.31, "H287": 0.35, "N4": -0.87, "O242": -0.8}}, "end": {"iao_charges": {"H286": 0.4, "H287": 0.27, "N4": -0.87, "O242": -0.72}}}, "ends_in_HSE06": {"start": [{"atom": "H286", "bonds_angstrom": {"N4": 1.015}}, {"atom": "H287", "bonds_angstrom": {"O242": 0.966}}, {"atom": "N4", "bonds_angstrom": {"H286": 1.015, "Al22": 1.914, "Ga19": 1.968, "Ga18": 1.983}, "bond_angles_degrees": [98.0, 104.8, 110.1, 113.3, 113.4, 116.0]}, {"atom": "O242", "bonds_angstrom": {"H287": 0.966, "Al222": 1.815, "Al273": 2.042, "Al220": 2.093}, "bond_angles_degrees": [93.5, 96.0, 108.7, 113.1, 113.7, 126.1]}], "end": [{"atom": "H286", "bonds_angstrom": {"O242": 0.966}}, {"atom": "H287", "bonds_angstrom": {"N4": 1.016}}, {"atom": "N4", "bonds_angstrom": {"H287": 1.016, "Al22": 1.914, "Ga19": 1.968, "Ga18": 1.983}, "bond_angles_degrees": [98.0, 104.7, 110.1, 113.3, 113.4, 116.1]}, {"atom": "O242", "bonds_angstrom": {"H286": 0.966, "Al222": 1.815, "Al273": 2.042, "Al220": 2.095}, "bond_angles_degrees": [93.4, 96.0, 108.9, 113.0, 113.8, 126.1]}]}, "near_atoms_in_HSE06_angstrom": {"start": {"H287": [0.17, -0.15, -0.94], "O242": [0.37, 0.78, -1.09], "N4": [-0.37, -1.07, 1.36], "H286": [-0.51, -1.17, 0.36], "Al222": [2.02, 1.26, -0.51], "Al22": [1.39, -0.57, 1.92], "Al220": [-1.39, 1.89, -0.85], "Ga19": [-1.75, 0.22, 1.92], "N9": [1.86, 1.19, 1.32], "N5": [-1.3, 1.94, 1.09], "O264": [-2.37, -1.37, -0.99], "Al273": [0.2, 0.71, -3.13], "O282": [-1.55, 0.8, -2.47], "O270": [3.08, -0.13, -0.86], "O245": [1.27, -2.61, -1.26], "O205": [-0.05, -1.09, -3.06], "Al195": [-1.93, -1.1, -2.77], "Ga18": [-0.88, -2.9, 1.91], "O254": [-0.57, 3.37, -1.44], "O249": [2.2, 2.83, -1.27], "O215": [1.97, 1.07, -3.21], "N37": [1.29, -0.57, 3.8], "Al49": [-0.42, -1.09, 4.45]}, "top, those over 0.1 Å from the start": {"H287": [0.0, 0.0, 0.0], "O242": [0.27, 0.77, -0.92], "N4": [-0.3, -0.82, 1.05], "H286": [-0.59, -1.44, 0.3], "Al273": [0.17, 0.67, -2.93], "Ga18": [-0.91, -3.01, 1.91], "O215": [1.95, 1.04, -3.11]}, "end, those over 0.1 Å from the start": {"H287": [-0.51, -1.17, 0.36], "H286": [0.17, -0.16, -0.94]}}, "run_times": ["r²SCAN relaxation in our DFT code (285 atoms): 55 s on 16 vCPUs (AMD EPYC).", "r²SCAN single point with a search for lower states in our DFT code, 5 runs (284 to 286 atoms): 111 to 265 s each on 16 vCPUs (AMD EPYC, Intel Xeon).", "sketches of the reaction's routes from a model of springs: 3 s on 2 vCPUs (AMD EPYC).", "searches for saddles and their ends with a learned potential, and not DFT (286 atoms): 52 s on one shared H100.", "r²SCAN single point in our DFT code, 3 runs (286 atoms): 62 to 105 s each on 16 vCPUs (AMD EPYC, Intel Xeon).", "r²SCAN relaxation of a reaction's end in our DFT code, 7 runs (284 to 286 atoms): 75 to 494 s each on 16 vCPUs (AMD EPYC, Intel Xeon).", "search of the reaction's routes with the learned potential PET-MAD (286 atoms): 1,266 s on 16 vCPUs (AMD EPYC).", "r²SCAN elastic band in our DFT code (286 atoms): 1,008 s on 16 vCPUs (Intel Xeon).", "HSE06 relaxation in our DFT code (285 atoms): 322 s on 16 vCPUs (AMD EPYC).", "HSE06 single point with a search for lower states in our DFT code, 5 runs (284 to 286 atoms): 33 to 41 s each on one H200.", "HSE06 relaxation of a reaction's end in our DFT code, 3 runs (284 to 286 atoms): 12 to 28 s each on one H200.", "HSE06 elastic band in our DFT code (286 atoms): 106 s on one H200.", "HISS single point with a search for lower states in our DFT code, 5 runs (284 to 286 atoms): 48 to 59 s each on one H200.", "r²SCAN displacements of hydrogen in our DFT code, 3 runs (286 atoms): 294 to 658 s each on 16 vCPUs (AMD EPYC, Intel Xeon)."]}